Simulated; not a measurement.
{"formula": "Ca2CuFeO3Se", "space_group": "P4/nmm", "property": "vacancy", "of": {"defect": "O vacancy", "charge": 0}, "method": {"name": "r²SCAN supercell, relaxed in a fixed cell", "program": "dft", "known_error": "In 25 pure metals the vacancy's energy was 0.3 eV from the measured one on average and up to 1.1 eV off, and O's in twelve oxides 0.8 eV and up to 1.9; no alloy or metallic compound was checked, and of magnetic compounds only two oxides, whose O vacancies were 0.3 and 0.9 eV too high."}, "notes": ["Only the neutral defect was calculated, though in a crystal with a gap a charged one may cost less.", "An element's sites are numbered in the order in which the structure lists them.", "The remaining notes are on the crystal's structure and ground state.", "r²SCAN can choose the wrong magnetic order, or give one to a crystal that really has none."], "caution": "The crystal's structure or ground state is in some doubt; see the notes after the results.", "values": {"formation_energy_with_its_atom_put_in_its_element_eV": null, "element_as": null, "change_of_net_moment_muB": null}, "structure": {"origin_choice": 2, "cell": {"a": 3.835, "c": 15.341}, "sites": [["Ca", "2c", 0.25, 0.25, 0.199], ["Ca", "2c", 0.25, 0.25, 0.4158], ["Cu", "2a", 0.75, 0.25, 0], ["Fe", "2c", 0.25, 0.25, 0.6836], ["O", "2c", 0.25, 0.25, 0.5608], ["O", "4f", 0.75, 0.25, 0.2947], ["Se", "2c", 0.25, 0.25, 0.896]], "relaxed_in": "r²SCAN", "starting_structure": "a calculated one from the Open Quantum Materials Database"}, "ground_state": {"method": "r²SCAN", "program": "dft", "energy_above_hull_meV_per_atom": 11, "magnetic_order": "antiferromagnetic"}, "notes_on_the_results": {"notes": ["Its energy isn't settled. The crystal itself has a lower form, into which the defect lets it relax. With the atom put back, the supercell of 128 atoms relaxes to 2 meV per atom under the crystal, or 0.30 eV in all. There O has moved furthest, by 0.26 Å, and to within 0.1 Å the space group is P-42_1m. In a supercell of 128 atoms that repeats every 10.8 Å, the calculation gave 4.53 eV for the vacancy on O2, against O₂ molecules. The vacancy is set against the supercell relaxed without it, which lies 0.30 eV under the undistorted crystal. A lone vacancy's energy in this crystal may be very different, so nothing here counts as a value. A learned potential (PET-OMat) finds the crystal itself ready to distort, as DFT does, so DFT started from the undistorted crystal. Other minima weren't looked for, and one may be lower.", "The remaining notes are on the crystal's structure and ground state.", "Without a U, the gap in r²SCAN of a compound with moments on an open d shell can be several times too narrow."]}, "run_times": {"this_property": ["The learned potential PET-OMat, relaxations of a supercell with a vacancy (127 atoms, 2 defect positions): 1.8 min on 16 vCPUs (Intel Xeon).", "r²SCAN relaxation in a fixed cell, 3 runs (8 k-points, spin-polarised): from 4.2 min (128 atoms, 5 steps) to 8.2 min (127 atoms, 7 steps) on 16 vCPUs (Intel Xeon), summing to 20 min.", "r²SCAN single point, 5 runs (spin-polarised): from 20 s (32 atoms, 32 k-points) to 16 min (127 atoms, 36 k-points) on 16 vCPUs, summing to 35 min.", "Together these used 15 vCPU-hours.", "Its runs, timed or not, include those on the perfect crystal, but not any shared ones behind its element's energy."]}}